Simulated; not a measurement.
{"material": "amorphous Si₀.₈Zr₀.₂O₂ on monolayer WSe₂", "family": "amorphous insulators on monolayer channels", "design": {"channel": "WSe2", "host": "Si", "guest": "Zr", "share": 0.2, "nitrogen": 0}, "what": "one periodic stack of amorphous Si₀.₈Zr₀.₂O₂ and monolayer WSe₂, with two interfaces", "formula": "W12Zr9H8O94Se24Si36", "method": "A stack is periodic, with one perfect trigonal prismatic sheet of 12 formula units between the two faces of a film of the insulator. The film was melted and quenched alone by the learned potential PET-MAD, with every mass set to 25 u, and four hydrogens on each face, which extra anions balance (two H₂O in an oxide). Restraints kept it within 21 Å, the anions apart, and each hydrogen on an anion near its face. That potential, with D3's dispersion, laid the sheet on the film and set the stack's height. Then r²SCAN+rVV10 relaxed its atoms for up to about eight steps at Γ, and r²SCAN at one other k-point lined up the sheet and the film's middle by the potentials at their atoms. The insulator's edges are medians over 6 cells of the glass alone, which PET-MAD quenched and r²SCAN relaxed. They are from PBE0 with 1/ε∞ of exact exchange, in one snapshot of PET-MAD's zero-point and 300 K vibrations. The sheet is cut from the 2H crystal, as r²SCAN+rVV10 relaxes that. Its edges are the free sheet's in HSE06, each moved as spin–orbit coupling moves r²SCAN's. The code is our DFT code, but for the crystal, the spin–orbit shifts and the glass's ε∞, which are VASP's.", "check_against_measurements": {"summary": "This method failed its check, against 20 barriers for holes by photoemission on MoS₂ and WS₂ of one or more layers. A change of insulator was 1.31 eV off (root mean square), where 0.5 was allowed and predicting no change gives 1.28. The values were 1.0 eV off, and the worst, one each of TiO₂ and ZnO, 2.5 eV. Three changes of channel on silica were 0.95 eV off, against 0.57. Six conduction edges by internal photoemission were from 0.4 eV too low to 1.4 eV too high. These figures are from before hydrogen was tethered to the anions in the melt. The channel's gap, which the barrier for electrons subtracts, is unchecked, as are the density, the permittivity and the bonds.", "properties": {}}, "caveats": ["The barriers rest on the dipoles of the film's faces, which the potential and the assumed amount of hydrogen set, and the standard errors leave that out. The potential feels no long-range field, and nothing keeps a film unpolarised. So a stack's barriers are for the film's middle, between faces whose own can differ by 2 eV. An insulator that is grown on a sheet may meet it quite differently, and its screening of the sheet's gap isn't included.", "A stack has a gap if r²SCAN gives it over 0.3 eV at its one k-point. The others are averaged in, and the mean is unsound if they are the majority.", "By our own rule, a cell is partly crystallised if its cations' strongest Bragg peak is over half a perfect crystal's. Glassy ones have 0.15 to 0.4 of it, and some lie between.", "The hybrid's gaps of these glasses can miss those of real films by about 2 eV either way. Silica's is 9.9 eV against a measured 8.9 (Afanas'ev and Stesmans, 2000).", "The quick quench leaves defects in some films, such as molecules of water, or silicon with under four anions."], "against_photoemission": "This very pair wasn't compared. In the check's SiO₂ on multilayer WSe₂, the insulator's conduction edge over the channel's valence edge is 0.41 eV below one group's measured value. This design may miss by another amount.", "this_stack": {"electron_barrier_ev": 2.904, "hole_barrier_ev": 4.314, "r2scan_gap_at_one_k_point_ev": 2.307}, "mean_of_all_stacks": {"electron_barrier_ev": 2.166, "hole_barrier_ev": 5.052, "percent_with_a_gap": 100.0}, "partly_crystallised": false, "strongest_bragg_peak_of_the_cations": 0.18, "closest_pair_across_without_hydrogen": {"atoms": "Se–O", "angstrom": 3.12}, "hydrogens_on_no_anion": 0, "oxygens_with_two_or_more_hydrogens": 0, "silicons_with_under_four_anions": 0, "quench_ps": 13.8, "structure_from_learned_potential": {"lattice_angstrom": [[11.424, 0.0, 0.0], [-5.712, 9.894, 0.0], [0.0, 0.0, 27.941]], "sites_fractional": [["W", 0.1649, 0.6605, 0.0565], ["Se", 0.8323, 0.3271, 0.9966], ["Se", 0.8312, 0.3267, 0.1153], ["W", 0.3311, 0.9942, 0.0562], ["Se", 0.9984, 0.6603, 0.9974], ["Se", 0.9975, 0.6598, 0.1159], ["W", 0.1646, 0.1598, 0.0567], ["Se", 0.8324, 0.8276, 0.9969], ["Se", 0.8307, 0.8261, 0.1163], ["W", 0.3319, 0.4945, 0.0558], ["Se", 0.9973, 0.1588, 0.9979], ["Se", 0.9978, 0.1604, 0.1162], ["W", 0.4983, 0.8271, 0.0563], ["Se", 0.1644, 0.4939, 0.9967], ["Se", 0.1653, 0.4937, 0.1157], ["W", 0.4985, 0.3275, 0.0553], ["Se", 0.1644, 0.9942, 0.9974], ["Se", 0.1648, 0.9935, 0.1163], ["W", 0.6646, 0.6609, 0.056], ["Se", 0.3302, 0.3265, 0.9964], ["Se", 0.333, 0.3279, 0.1148], ["W", 0.8305, 0.9925, 0.057], ["Se", 0.4981, 0.6611, 0.9963], ["Se", 0.498, 0.6603, 0.1157], ["W", 0.6646, 0.1605, 0.056], ["Se", 0.331, 0.827, 0.9969], ["Se", 0.3317, 0.8277, 0.1157], ["W", 0.8312, 0.4934, 0.0561], ["Se", 0.4979, 0.1599, 0.9962], ["Se", 0.4978, 0.1614, 0.1149], ["W", 0.998, 0.8272, 0.0567], ["Se", 0.6657, 0.4946, 0.9962], ["Se", 0.6645, 0.4938, 0.1151], ["W", 0.9984, 0.327, 0.0563], ["Se", 0.6652, 0.9936, 0.9968], ["Se", 0.6638, 0.9943, 0.1159], ["O", 0.5987, 0.6006, 0.3282], ["O", 0.6214, 0.2584, 0.2932], ["Si", 0.0035, 0.2882, 0.843], ["O", 0.5084, 0.603, 0.6138], ["Si", 0.529, 0.4547, 0.7523], ["O", 0.6831, 0.3016, 0.8019], ["Si", 0.1737, 0.8153, 0.8629], ["Si", 0.6663, 0.3323, 0.2367], ["O", 0.5187, 0.3258, 0.4015], ["O", 0.3571, 0.1237, 0.354], ["O", 0.4603, 0.0219, 0.6016], ["O", 0.4861, 0.3631, 0.6304], ["Si", 0.1127, 0.1664, 0.6165], ["O", 0.6316, 0.247, 0.6635], ["Zr", 0.5473, 0.7427, 0.7599], ["O", 0.1902, 0.4409, 0.7235], ["O", 0.1984, 0.367, 0.4821], ["Zr", 0.3012, 0.9414, 0.3274], ["O", 0.9097, 0.1398, 0.8205], ["Si", 0.5895, 0.3393, 0.8385], ["O", 0.5937, 0.7089, 0.4088], ["O", 0.8004, 0.7085, 0.5749], ["O", 0.6182, 0.8735, 0.6165], ["O", 0.9204, 0.3701, 0.8482], ["O", 0.384, 0.3947, 0.7272], ["O", 0.9977, 0.0673, 0.6554], ["O", 0.8806, 0.4359, 0.4209], ["Zr", 0.6032, 0.1717, 0.7351], ["Si", 0.5002, 0.1248, 0.4968], ["Si", 0.1778, 0.2874, 0.4328], ["Si", 0.9379, 0.8482, 0.3955], ["O", 0.2021, 0.4293, 0.2987], ["O", 0.6241, 0.2712, 0.4856], ["O", 0.8656, 0.9122, 0.4274], ["Zr", 0.5555, 0.3763, 0.3341], ["O", 0.7095, 0.6695, 0.4845], ["Zr", 0.8236, 0.3878, 0.4878], ["O", 0.5708, 0.3976, 0.2309], ["O", 0.3138, 0.3689, 0.225], ["O", 0.4367, 0.1054, 0.7777], ["Si", 0.3794, 0.1827, 0.4087], ["Si", 0.8874, 0.1853, 0.5623], ["O", 0.1427, 0.3815, 0.8141], ["O", 0.5571, 0.0062, 0.7026], ["O", 0.6162, 0.6158, 0.7574], ["O", 0.1406, 0.9034, 0.287], ["O", 0.0973, 0.6165, 0.4757], ["Si", 0.8106, 0.6826, 0.6313], ["O", 0.7039, 0.0733, 0.2863], ["Si", 0.5919, 0.741, 0.6441], ["O", 0.731, 0.4468, 0.8665], ["Zr", 0.0309, 0.9869, 0.3032], ["Si", 0.4772, 0.4623, 0.5894], ["O", 0.8556, 0.0559, 0.3549], ["Si", 0.5891, 0.693, 0.4666], ["Si", 0.3132, 0.489, 0.514], ["O", 0.1973, 0.6939, 0.882], ["O", 0.381, 0.1066, 0.5292], ["O", 0.751, 0.0577, 0.4405], ["O", 0.0922, 0.7802, 0.8126], ["O", 0.1422, 0.5947, 0.7816], ["Si", 0.7344, 0.6017, 0.5315], ["Si", 0.6815, 0.9895, 0.4925], ["Si", 0.5463, 0.698, 0.3547], ["O", 0.4051, 0.0686, 0.4407], ["O", 0.9659, 0.7588, 0.6449], ["O", 0.0835, 0.8359, 0.9037], ["O", 0.1368, 0.5647, 0.3621], ["O", 0.7313, 0.7442, 0.6607], ["O", 0.2135, 0.3027, 0.6494], ["O", 0.2642, 0.207, 0.431], ["O", 0.7563, 0.5168, 0.3231], ["O", 0.3711, 0.6133, 0.7899], ["Si", 0.6172, 0.3808, 0.6601], ["O", 0.8321, 0.5441, 0.5184], ["Si", 0.8741, 0.0553, 0.4133], ["O", 0.2169, 0.8048, 0.5455], ["O", 0.8797, 0.0093, 0.7395], ["Si", 0.2328, 0.5042, 0.3508], ["O", 0.141, 0.1863, 0.7335], ["Si", 0.2331, 0.7109, 0.5072], ["O", 0.2217, 0.905, 0.6555], ["O", 0.4762, 0.2076, 0.8654], ["O", 0.3172, 0.9522, 0.8567], ["O", 0.0641, 0.7108, 0.7205], ["O", 0.0685, 0.9791, 0.3725], ["Si", 0.3624, 0.0919, 0.8279], ["Si", 0.2561, 0.3306, 0.28], ["O", 0.448, 0.9309, 0.3739], ["O", 0.5089, 0.7304, 0.6929], ["O", 0.7915, 0.695, 0.2558], ["O", 0.7973, 0.1759, 0.6076], ["O", 0.0187, 0.1811, 0.4269], ["O", 0.6249, 0.8385, 0.326], ["O", 0.3441, 0.8095, 0.4649], ["Si", 0.8051, 0.0618, 0.776], ["O", 0.9439, 0.7249, 0.4173], ["O", 0.8003, 0.0443, 0.5314], ["O", 0.4463, 0.5632, 0.48], ["O", 0.0548, 0.9296, 0.7186], ["O", 0.8503, 0.9536, 0.2724], ["O", 0.6021, 0.3902, 0.7197], ["Si", 0.7561, 0.978, 0.3096], ["Zr", 0.6152, 0.0421, 0.6339], ["Si", 0.016, 0.0456, 0.7112], ["O", 0.8558, 0.7898, 0.3426], ["O", 0.2766, 0.6049, 0.5283], ["O", 0.9067, 0.3053, 0.5261], ["O", 0.515, 0.3997, 0.807], ["O", 0.7458, 0.5209, 0.6428], ["Si", 0.7582, 0.6547, 0.3118], ["Si", 0.0842, 0.8315, 0.6843], ["O", 0.6688, 0.922, 0.7908], ["Si", 0.592, 0.1075, 0.2689], ["Si", 0.3548, 0.9002, 0.42], ["O", 0.208, 0.8376, 0.3929], ["O", 0.5654, 0.0283, 0.5029], ["Si", 0.8256, 0.4219, 0.8263], ["Si", 0.215, 0.507, 0.7765], ["O", 0.0437, 0.2718, 0.8974], ["O", 0.8961, 0.5428, 0.7886], ["Si", 0.2322, 0.3309, 0.7061], ["O", 0.2329, 0.1134, 0.8237], ["O", 0.189, 0.0935, 0.595], ["O", 0.388, 0.354, 0.3091], ["O", 0.2277, 0.3955, 0.3894], ["O", 0.6318, 0.1843, 0.2159], ["O", 0.0334, 0.2043, 0.5768], ["Si", 0.0489, 0.6601, 0.774], ["Zr", 0.0362, 0.6145, 0.4105], ["O", 0.6046, 0.8278, 0.49], ["O", 0.1395, 0.1753, 0.2839], ["O", 0.8195, 0.4461, 0.2266], ["O", 0.3387, 0.4162, 0.5596], ["O", 0.7749, 0.1735, 0.7532], ["O", 0.5891, 0.4817, 0.5501], ["Zr", 0.2759, 0.9754, 0.5862], ["O", 0.4398, 0.9926, 0.2748], ["O", 0.3875, 0.6306, 0.3484], ["H", 0.477, 0.3635, 0.2217], ["H", 0.7978, 0.7813, 0.248], ["H", 0.2529, 0.3629, 0.2], ["H", 0.8376, 0.5377, 0.2313], ["H", 0.2127, 0.1411, 0.7935], ["H", 0.9889, 0.7955, 0.8967], ["H", 0.0899, 0.221, 0.8996], ["H", 0.2487, 0.6681, 0.8616]]}, "structure_after_r2scan": {"lattice_angstrom": [[11.424, 0.0, 0.0], [-5.712, 9.894, 0.0], [0.0, 0.0, 27.941]], "sites_fractional": [["W", 0.1524, 0.647, 0.0567], ["Se", 0.8196, 0.3136, 0.9965], ["Se", 0.8197, 0.3136, 0.1161], ["W", 0.319, 0.9805, 0.0568], ["Se", 0.9861, 0.6474, 0.9968], ["Se", 0.9856, 0.6464, 0.1165], ["W", 0.1513, 0.1459, 0.0571], ["Se", 0.8195, 0.8138, 0.9973], ["Se", 0.8189, 0.8129, 0.1169], ["W", 0.3188, 0.4813, 0.0565], ["Se", 0.9846, 0.1451, 0.9976], ["Se", 0.9854, 0.1473, 0.117], ["W", 0.4859, 0.8139, 0.0569], ["Se", 0.1523, 0.481, 0.9966], ["Se", 0.1523, 0.4804, 0.1165], ["W", 0.4862, 0.3136, 0.0563], ["Se", 0.1525, 0.9809, 0.9974], ["Se", 0.1525, 0.9799, 0.117], ["W", 0.6524, 0.6466, 0.0568], ["Se", 0.318, 0.3131, 0.997], ["Se", 0.319, 0.314, 0.1156], ["W", 0.8186, 0.9798, 0.0574], ["Se", 0.4863, 0.6476, 0.997], ["Se", 0.4857, 0.647, 0.1165], ["W", 0.6525, 0.1471, 0.0566], ["Se", 0.3192, 0.814, 0.997], ["Se", 0.319, 0.8137, 0.1166], ["W", 0.8195, 0.4802, 0.0565], ["Se", 0.4856, 0.1466, 0.9966], ["Se", 0.4854, 0.1471, 0.1161], ["W", 0.9861, 0.8136, 0.057], ["Se", 0.6529, 0.4806, 0.9967], ["Se", 0.6526, 0.4796, 0.1164], ["W", 0.9862, 0.3137, 0.0565], ["Se", 0.6528, 0.9802, 0.9972], ["Se", 0.6519, 0.9808, 0.1169], ["O", 0.6064, 0.6005, 0.3272], ["O", 0.6439, 0.2576, 0.2962], ["Si", 0.0078, 0.2974, 0.8431], ["O", 0.5106, 0.6097, 0.6105], ["Si", 0.532, 0.4665, 0.7529], ["O", 0.6841, 0.3082, 0.8024], ["Si", 0.1613, 0.8268, 0.8598], ["Si", 0.6755, 0.3344, 0.2399], ["O", 0.5249, 0.3111, 0.3988], ["O", 0.3504, 0.1035, 0.3536], ["O", 0.4619, 0.0341, 0.6038], ["O", 0.4921, 0.3724, 0.6315], ["Si", 0.1157, 0.1713, 0.6168], ["O", 0.6401, 0.2597, 0.665], ["Zr", 0.545, 0.7559, 0.7583], ["O", 0.1927, 0.448, 0.7215], ["O", 0.2009, 0.3605, 0.4825], ["Zr", 0.3102, 0.9257, 0.3274], ["O", 0.9153, 0.1471, 0.8211], ["Si", 0.589, 0.3446, 0.8389], ["O", 0.5892, 0.7063, 0.4072], ["O", 0.7973, 0.7117, 0.5717], ["O", 0.614, 0.8796, 0.6148], ["O", 0.9199, 0.3742, 0.8489], ["O", 0.3859, 0.3998, 0.728], ["O", 0.9979, 0.0758, 0.6554], ["O", 0.8816, 0.4354, 0.4206], ["Zr", 0.6106, 0.1814, 0.7359], ["Si", 0.4988, 0.1202, 0.4971], ["Si", 0.1837, 0.2866, 0.432], ["Si", 0.9412, 0.8496, 0.3964], ["O", 0.2005, 0.4176, 0.2997], ["O", 0.6218, 0.2686, 0.4866], ["O", 0.8652, 0.9124, 0.427], ["Zr", 0.566, 0.3762, 0.3329], ["O", 0.7059, 0.6631, 0.4815], ["Zr", 0.822, 0.3855, 0.487], ["O", 0.5703, 0.3892, 0.2471], ["O", 0.3446, 0.3792, 0.2306], ["O", 0.4407, 0.1115, 0.7765], ["Si", 0.3807, 0.1737, 0.4063], ["Si", 0.8909, 0.1875, 0.562], ["O", 0.1427, 0.3926, 0.8121], ["O", 0.5673, 0.0151, 0.7032], ["O", 0.6132, 0.6282, 0.7573], ["O", 0.1444, 0.8865, 0.2904], ["O", 0.0975, 0.617, 0.4758], ["Si", 0.8121, 0.6927, 0.6285], ["O", 0.7173, 0.0692, 0.2804], ["Si", 0.5901, 0.7467, 0.642], ["O", 0.7278, 0.4479, 0.8685], ["Zr", 0.0455, 0.983, 0.3034], ["Si", 0.4799, 0.4657, 0.5892], ["O", 0.8528, 0.0577, 0.3554], ["Si", 0.5877, 0.6922, 0.465], ["Si", 0.3122, 0.4855, 0.5143], ["O", 0.1687, 0.7008, 0.8836], ["O", 0.3753, 0.0971, 0.5283], ["O", 0.7584, 0.0645, 0.4422], ["O", 0.0948, 0.7935, 0.8067], ["O", 0.1355, 0.5998, 0.7763], ["Si", 0.733, 0.6004, 0.5296], ["Si", 0.6862, 0.9911, 0.4932], ["Si", 0.5496, 0.6965, 0.3521], ["O", 0.407, 0.0627, 0.4408], ["O", 0.9691, 0.7774, 0.6401], ["O", 0.0662, 0.8559, 0.8952], ["O", 0.1421, 0.5656, 0.3614], ["O", 0.7314, 0.7528, 0.6578], ["O", 0.2186, 0.3071, 0.6493], ["O", 0.2715, 0.2079, 0.4287], ["O", 0.7679, 0.5189, 0.3266], ["O", 0.3683, 0.6259, 0.7873], ["Si", 0.6248, 0.3933, 0.6612], ["O", 0.8318, 0.5431, 0.5175], ["Si", 0.8768, 0.0571, 0.413], ["O", 0.217, 0.8, 0.5485], ["O", 0.8811, 0.0156, 0.7398], ["Si", 0.2364, 0.5024, 0.3499], ["O", 0.1421, 0.193, 0.7334], ["Si", 0.2313, 0.7068, 0.509], ["O", 0.2221, 0.9015, 0.6567], ["O", 0.4728, 0.2117, 0.864], ["O", 0.3126, 0.9552, 0.8544], ["O", 0.0393, 0.7049, 0.7174], ["O", 0.0712, 0.9812, 0.3735], ["Si", 0.362, 0.0964, 0.8262], ["Si", 0.2664, 0.3272, 0.2827], ["O", 0.4513, 0.9185, 0.3771], ["O", 0.5071, 0.7338, 0.6907], ["O", 0.802, 0.6893, 0.2567], ["O", 0.8019, 0.182, 0.6073], ["O", 0.0245, 0.181, 0.4251], ["O", 0.6316, 0.8372, 0.3236], ["O", 0.3462, 0.8073, 0.4684], ["Si", 0.8098, 0.071, 0.7768], ["O", 0.9487, 0.7271, 0.4187], ["O", 0.8035, 0.0437, 0.5328], ["O", 0.4445, 0.5657, 0.4803], ["O", 0.0568, 0.9371, 0.7171], ["O", 0.8654, 0.9515, 0.2742], ["O", 0.6101, 0.4074, 0.7201], ["Si", 0.7658, 0.9766, 0.3082], ["Zr", 0.6189, 0.0507, 0.6339], ["Si", 0.017, 0.0527, 0.7111], ["O", 0.862, 0.7896, 0.3435], ["O", 0.2706, 0.597, 0.5296], ["O", 0.9076, 0.304, 0.5246], ["O", 0.52, 0.4109, 0.8073], ["O", 0.7523, 0.5324, 0.6419], ["Si", 0.7671, 0.6542, 0.3131], ["Si", 0.0796, 0.8346, 0.6829], ["O", 0.671, 0.933, 0.7912], ["Si", 0.605, 0.1081, 0.2685], ["Si", 0.3562, 0.8938, 0.4222], ["O", 0.2108, 0.8321, 0.3948], ["O", 0.5691, 0.0283, 0.5046], ["Si", 0.8254, 0.4278, 0.8287], ["Si", 0.2127, 0.5164, 0.7741], ["O", 0.0551, 0.2861, 0.8968], ["O", 0.8928, 0.55, 0.7913], ["Si", 0.2352, 0.3374, 0.706], ["O", 0.233, 0.1184, 0.8208], ["O", 0.1902, 0.0947, 0.5967], ["O", 0.3878, 0.3504, 0.3179], ["O", 0.2346, 0.4017, 0.3911], ["O", 0.6349, 0.1885, 0.2164], ["O", 0.0382, 0.2093, 0.5763], ["Si", 0.041, 0.6646, 0.7718], ["Zr", 0.0384, 0.6142, 0.41], ["O", 0.6106, 0.8297, 0.4887], ["O", 0.1549, 0.1695, 0.2807], ["O", 0.8226, 0.4515, 0.2252], ["O", 0.34, 0.4141, 0.5598], ["O", 0.7827, 0.1851, 0.7539], ["O", 0.5896, 0.4807, 0.5494], ["Zr", 0.2747, 0.9741, 0.5875], ["O", 0.4536, 0.9929, 0.2766], ["O", 0.3911, 0.628, 0.3435], ["H", 0.4886, 0.386, 0.2322], ["H", 0.8075, 0.7735, 0.2467], ["H", 0.2968, 0.3541, 0.2003], ["H", 0.8409, 0.5436, 0.2293], ["H", 0.2144, 0.1492, 0.7909], ["H", 0.0103, 0.886, 0.8801], ["H", 0.1223, 0.259, 0.8986], ["H", 0.239, 0.6844, 0.8726]]}, "definitions": "The barrier for holes is the channel's valence edge less the insulator's, and that for electrons is the insulator's conduction edge less the channel's. By our own rule, the glass's valence edge passes over one filled level for every 20 anions, which in oxides usually puts it 0.2 to 0.7 eV under the highest, and with nitrogen can put it further. Its conduction edge passes over up to as many empty levels that are spread over fewer than ten atoms.", "run_times": ["r²SCAN and HSE06 on the channel in our DFT code, 2 runs (3 to 12 atoms): 24 to 45 s each on 16 vCPUs (AMD EPYC, Intel Xeon).", "melt, quench and vibrations of the glass with PET-MAD, 6 runs (105 atoms): 2,096 to 2,919 s each on 4 vCPUs (AMD EPYC).", "r²SCAN relaxation of the glass in our DFT code, 6 runs (105 atoms): 147 to 298 s each on 16 vCPUs (AMD EPYC, Intel Xeon).", "levels of the glass in our DFT code, once with HSE06 and twice with dielectric-dependent PBE0, 6 runs (105 atoms): 172 to 448 s each on 16 vCPUs (AMD EPYC, Intel Xeon).", "melt and quench of the film with PET-MAD, 16 runs (147 atoms): 1,331 to 2,833 s each on 4 vCPUs (AMD EPYC, Intel Xeon).", "relaxation of the sheet on the film with PET-MAD and D3, 16 runs (183 atoms): 484 to 774 s each on 4 vCPUs (AMD EPYC).", "r²SCAN+rVV10 relaxation of the stack in our DFT code, 16 runs (183 atoms): 76 to 252 s each on 16 vCPUs (AMD EPYC, Intel Xeon)."]}